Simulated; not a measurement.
{"formula": "Zr2NiIr", "space_group": "Amm2", "property": "optical response and colour of a metal", "method": {"name": "r²SCAN", "program": "dft", "known_error": "In our tests on 21 metals, its reflectance near 633 nm missed the measured one by 4 percentage points in the median, but by 19 to 28 in copper, TiN and AuAl₂, and in an earlier test by 38 in VN."}, "notes": ["The spectrum is that of independent particles, without local fields or spin–orbit coupling. The free electrons' damping isn't calculated, but taken as 0.1 eV. The transitions between bands are smeared by 0.1 eV, and their lifetimes, which would smooth peaks and dips, are left out.", "A reflectance is a flat surface's at normal incidence, and the colour is that of its mirror reflection in daylight. They and ε are means over polarisations. The film is free-standing and has that mean ε, and the sunlight is AM1.5G. The sphere is far smaller than the wavelength, and a value for a range is a mean over photon energy.", "The lowest plasmon is taken as the first energy at which ε₁ rises through zero with an ε₂ under 2, or under 5 if that zero is sharp. The strongest peak of energy loss can lie far higher. Over 8 eV ε₁ often grazes zero, so the plasmon can be many eV wide, and another zero could have counted. Its energy hasn't been tested against measurement."], "caution": "The crystal's structure or ground state is in some doubt; see the notes after the results.", "structure": {"cell": {"a": 4.188, "b": 3.332, "c": 10.085}, "sites": [["Zr", "2a", 0, 0, 0], ["Zr", "2b", 0.5, 0, 0.282], ["Ni", "2a", 0, 0, 0.7308], ["Ir", "2b", 0.5, 0, 0.5555]], "relaxed_in": "r²SCAN", "starting_structure": "a calculated one from the Alexandria database"}, "values": {"unscreened_plasma_energy_of_free_electrons_eV": 4.17, "least_unscreened_plasma_energy_over_polarisations_eV": 3.53, "polarisation_of_plasmon_and_onset": "along b", "lowest_plasmon_eV": 14.44, "interband_onset_eV": null, "reflectance_percent": {"450 nm": 50, "550 nm": 54, "633 nm": 57, "650 nm": 57}, "permittivity_at_633_nm": {"ε1": -0.57, "ε2": 22}, "interband_ε2": {"0.5 eV": 86, "0.75 eV": 52, "1 eV": 37, "1.25 eV": 28, "1.5 eV": 28, "2 eV": 21, "3 eV": 17, "5 eV": 12}, "plasmonic_quality_−ε1/ε2_at_633_nm": 0.03, "colour_CIELAB": {"L*": 79, "a*": 1, "b*": 4, "C*": 4}, "sunlight_absorbed_by_an_opaque_piece_percent": 41, "daylight_through_a_10_nm_film_percent": 22, "width_of_hyperbolic_range_eV": 0.0, "absorption_of_a_small_sphere_in_water_um2_per_um3": {"400 to 700 nm": 13, "700 to 1350 nm": 4.7}, "mean_interband_ε2_from_800_to_2500_nm": 42}, "ground_state": {"method": "r²SCAN", "program": "dft", "energy_above_hull_meV_per_atom": 16, "magnetic_order": "none"}, "notes_on_the_results": {"notes": ["The free electrons' plasma energy is 4.17 eV (4.3 along a, 4.6 along b and 3.5 along c). The plasmon is given for light polarised along b, where the crystal conducts best. That polarisation's ε₁ first rises through zero at 2.59 eV, but with an ε₂ of 15 that is too damped to count as a plasmon. The lowest zero that is sharp, or has little loss, is the plasmon at 14.44 eV.", "For light polarised along b, the ε₂ of the transitions between bands is already over 1 at 0.3 eV, the lowest energy that is looked at, so no onset is given. A clear window, in which it stays under 1 just above the plasmon, is looked for only where the plasmon lies under 5 eV.", "At 633 nm, by axis, ε is 4.3 + 25i along a, −11 + 20i along b and 4.6 + 20i along c. Depending on the polarisation, it reflects 54% along a, 66% along b and 50% along c, a contrast of 15 points by the unrounded values.", "The absorption of a small sphere of it in water has no strong, clear peak between 0.5 and 5 eV, but rises to 42 μm² per μm³ by 5 eV. The sphere's plasmon needs ε₁ near −3.5 and a small ε₂.", "From 2.86 eV to 4.68 eV, ε₁ is negative for one polarisation and positive for another, and that is the widest of several such stretches. But to count as hyperbolic it has to be larger in size than ε₂ in both, and no such range is 0.05 eV wide. Within that stretch it comes nearest at 3.78 eV, where ε is −2.3 + 16i along a, 0.34 + 13i along b and 2.0 + 14i along c.", "The remaining notes are on the crystal's structure and ground state.", "The crystal lies 16 meV per atom above another structure of this formula, one built by analogy with a form of NiIrGe₂, in space group Pmn2_1."]}, "run_times": {"this_property": ["r²SCAN single point with independent-particle optics (4 atoms, 864 k-points, 432-point k-mesh for the optics, 73 bands, k·p interpolation between the k-points): 52 s on 4 vCPUs (Intel Xeon)."]}}